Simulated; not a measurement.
{"formula": "NaPbMgCl6", "space_group": "P-31c", "property": "relaxed structure and formation energy", "method": {"name": "r²SCAN+rVV10", "program": "dft"}, "notes": ["A learned potential took the relaxation's first steps, and DFT finished it. No distortion of lower symmetry was looked for, except any that an order of spins or orbitals brings, so the crystal may be unstable against one.", "The values with spin–orbit coupling rest on a further run, with no atom moved and the spins started along c. All the others leave it out. In our tests on four compounds of Pb, formation energies lay 0.12 eV per atom below measured enthalpies on average without the coupling, and 0.03 below with it.", "The hull is built from a list of measured and predicted phases of these elements, in the same method. Most of those were relaxed by a learned potential and then loosely by DFT, which in a few left the potential's cell as it was.", "Without spin–orbit coupling, which lowers free atoms of Tl, Pb, Bi and Po, the cohesive energy is too high.", "The formation energy is relative to bcc Na, fcc Pb, hcp Mg and Cl₂ molecules.", "Our list of phases has no other structure of this formula, so none was compared.", "r²SCAN+rVV10 can choose the wrong magnetic order, or give one to a crystal that really has none."], "caution": "Some of these results are doubtful; see the notes after them.", "structure": {"cell": {"a": 6.633, "c": 12.052}, "sites": [["Na", "2b", 0, 0, 0], ["Pb", "2c", "1/3", "2/3", 0.25], ["Mg", "2d", "2/3", "1/3", 0.25], ["Cl", "12i", 0.0242, 0.3641, 0.6284]], "relaxed_in": "r²SCAN+rVV10", "before_relaxation": {"source": "a calculated one from the Alexandria database", "space_group": "P-31c", "cell": {"a": 6.755, "c": 12.572}, "sites": [["Na", "2b", 0, 0, 0], ["Pb", "2c", "1/3", "2/3", 0.25], ["Mg", "2d", "2/3", "1/3", 0.25], ["Cl", "12i", 0.025, 0.3685, 0.632]]}}, "values": {"formation_energy_eV_per_atom": -1.667, "energy_above_hull_meV_per_atom": 65, "cohesive_energy_eV_per_atom": 3.21, "band_gap_eV": 0.22, "gap_is_direct": false, "least_direct_gap_eV": 1.22, "density_g_per_cm3": 3.38, "volume_Å3_per_atom": 25.51, "magnetic_order": "ferromagnetic", "kind_of_order_is_decided_in_this_method": false, "net_moment_μB_per_formula_unit": 1.0, "formation_energy_with_spin_orbit_eV_per_atom": -1.636, "band_gap_with_spin_orbit_eV": 0.22, "dimensions_of_bonding": 3, "is_polar": false, "nearest_neighbours_Å": {"Mg–Cl": 2.5, "Pb–Cl": 2.71, "Na–Cl": 2.8}, "neighbours": {"Na": "6 Cl at 2.80 Å [NaCl₆ octahedron]", "Pb": "6 Cl at 2.71 Å [PbCl₆ octahedron, angles 81 to 93°]", "Mg": "6 Cl at 2.50 Å [MgCl₆ octahedron]", "Cl": "1 Mg at 2.50 Å, 1 Pb at 2.71 Å and 1 Na at 2.80 Å"}, "shortest_distances_of_other_pairs_Å": {"Pb–Mg": 3.83}, "lowest_mixture_of_other_formulas": [{"formula": "PbCl2", "space_group": "Pnma", "share_of_atoms": 0.333, "formation_energy_eV_per_atom": -1.464, "structure_is_from": "the Materials Project"}, {"formula": "MgCl2", "space_group": "R-3m", "share_of_atoms": 0.278, "formation_energy_eV_per_atom": -2.229, "structure_is_from": "the Materials Project"}, {"formula": "Na6MgCl8", "space_group": "Fm-3m", "share_of_atoms": 0.278, "formation_energy_eV_per_atom": -2.165, "structure_is_from": "the Materials Project"}, {"formula": "Cl2", "space_group": "Cmce", "share_of_atoms": 0.111, "formation_energy_eV_per_atom": -0.207, "structure_is_from": "the Materials Project"}], "energy_above_that_mixture_meV_per_atom": 65}, "notes_on_the_results": {"notes": ["Through its 6 Cl, Na shares corners with 6 Pb and 6 Mg. Through its 6 Cl, Pb shares edges with 3 Mg, and corners with 6 Na. Through its 6 Cl, Mg shares edges with 3 Pb, and corners with 6 Na.", "The magnetic order is undecided, since the lowest states are too close to rank with confidence.", "The gap depends on the order: in r²SCAN+rVV10 and on the same k-points, another state, with opposed spins and no net moment, has a gap that is 0.05 eV wider.", "The band gap runs from the top of the valence bands at a point near k = (0.35, −0.09, 0.1) in the majority spin to the bottom of the conduction bands at Γ in the other. The least direct gap within one spin lies at Γ. Here k is in the reciprocal axes of the conventional cell.", "In r²SCAN+rVV10, a gap as narrow as this crystal's is often half the real one, or less.", "By the formula's charges, its Pb has a partly filled s shell, so in the real crystal those ions may split into two valences, and have no moments. In our tests the lowest forms of BaBiO₃, SrBiO₃ and BiO₂ had two Bi sites and no moments."], "on_the_method": {"known_error": "On compounds with a large volume per atom in our tests, it missed measured formation enthalpies by 0.06 eV per atom and volumes by 1.7% on average. Its competing phases and elements may have used any of our builds. Put on one zero, their energies agreed within 0.13 meV per atom in nine of ten, but about one magnetic run in fifty ended in another state."}}, "run_times": {"relaxation_and_ground_state": ["The learned potential PET-MAD, first guess at the structure, which DFT may not use (18 atoms): 13 s on 4 vCPUs (Intel Xeon).", "r²SCAN+rVV10 single point, 2 runs (18 atoms): 17 s (32 k-points, spin-polarised) and 18 s (48 k-points, light settings) on 4 vCPUs (Intel Xeon).", "r²SCAN+rVV10 single point, 11 runs (spin-polarised): from 9 s (18 atoms, 48 k-points, light settings) to 51 s (36 atoms, 48 k-points, light settings) on 16 vCPUs (Intel Xeon), summing to 3.8 min.", "r²SCAN+rVV10 relaxation (18 atoms, 48 k-points, spin-polarised, 6 steps): 24 s on 16 vCPUs (Intel Xeon).", "r²SCAN+rVV10 single point with band energies, 3 runs (18 atoms, spin-polarised): from 9 s (32 k-points, bands at 16 k-points) to 32 s (144 k-points, bands at 52 k-points) on 16 vCPUs (Intel Xeon), summing to 56 s.", "r²SCAN+rVV10+SOC single point with band energies (18 atoms, 32 k-points, bands at 16 k-points): 23 s on 16 vCPUs (Intel Xeon).", "Together these used 91 vCPU-minutes."]}}